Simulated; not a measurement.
{"formula": "Au2GaAl", "space_group": "R3m", "property": "plasma frequency and Fermi velocity", "method": {"name": "r²SCAN", "program": "The DFT code and BoltzTraP2 26.3.1", "known_error": "In our tests on 28 metals, its plasma frequencies missed the measured ones by 13% in the median and were mostly too high, most of all in the magnets Fe and FeSn, at 1.7 and 2.6 times the measured."}, "notes": ["BoltzTraP2 interpolated the bands from 968 irreducible k-points. The sums over the Fermi surface are at 300 K, without spin–orbit coupling. The plasma frequency is Drude's, unscreened. All electrons are taken to have one mean free path λ, which isn't calculated. Correlations that make electrons heavier are left out."], "values": {"plasma_frequency_eV": 7.74, "rms_fermi_velocity_1e5_m_per_s": 11.4, "resistivity_times_mean_free_path_1e-16_ohm_m2": 9.79, "lowest_plasma_frequency_eV": 7.64, "highest_plasma_frequency_eV": 7.94, "resistivity_times_mean_free_path_along_best_axis_1e-16_ohm_m2": 9.47, "resistivity_times_mean_free_path_along_worst_axis_1e-16_ohm_m2": 9.96}, "structure": {"cell": {"a": 3.433, "c": 21.285}, "sites": [["Au", "3a", 0, 0, 0], ["Au", "3a", 0, 0, 0.1694], ["Ga", "3a", 0, 0, 0.4182], ["Al", "3a", 0, 0, 0.5849]], "relaxed_in": "r²SCAN", "starting_structure": "a calculated one from the Alexandria database"}, "ground_state": {"method": "r²SCAN", "program": "dft", "energy_above_hull_meV_per_atom": 121, "magnetic_order": "none"}, "notes_on_the_results": {"notes": ["The plasma frequency is 7.64 eV in the ab plane and 7.94 along c, with a root mean square of 7.74. On their own k-mesh, these sums have 0.32 states per eV and atom at the Fermi level.", "The resistivity times λ is 9.96 × 10⁻¹⁶ Ω m² in the ab plane and 9.47 along c, with a harmonic mean of 9.79."]}, "run_times": {"this_property": ["r²SCAN single point with band energies, 4 runs (4 atoms, 722 k-points): from 20 s (bands at 132 k-points) to 34 s (bands at 320 k-points) on 4 vCPUs (Intel Xeon), summing to 1.8 min.", "r²SCAN single point with band energies (4 atoms, 722 k-points, bands at 968 k-points): 24 s on 16 vCPUs (Intel Xeon).", "BoltzTraP2, band interpolation and Boltzmann transport, 3 runs (4 atoms, 3 bands): from 6 s (132 irreducible k-points) to 7 s (968 irreducible k-points) on 4 vCPUs (AMD EPYC), summing to 19 s.", "Together these used 15 vCPU-minutes."]}}